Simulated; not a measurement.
{"formula": "Cs3HClF", "space_group": "P2_1/m", "property": "spin–orbit splittings at the band edges", "method": {"name": "r²SCAN with spin–orbit coupling", "program": "dft", "known_error": "In our tests on 11 semiconductors with no atom heavier than tellurium, r²SCAN's split-off energies were typically 5% under the measured ones (in Carrier and Wei, arXiv:cond-mat/0403409), while its gaps are usually too narrow, and its spin splittings have had only one test against measurement (Sakano et al., arXiv:1205.3005)."}, "notes": ["The bands, and so the gap, were made self-consistent with spin–orbit coupling, with no atom moved.", "The crystal has an inversion, which with time reversal keeps every level twofold, so no band's spins are split.", "Coordinates of k are in the reciprocal axes of the conventional cell.", "The remaining notes are on the crystal's structure and ground state.", "The gap in r²SCAN+rVV10 is typically 20 to 30% too narrow, by our tests."], "structure": {"cell": {"a": 8.378, "b": 4.87, "c": 10.308, "beta": 109.96}, "sites": [["Cs", "2e", 0.0069, 0.25, 0.3116], ["Cs", "2e", 0.2883, 0.25, 0.9777], ["Cs", "2e", 0.585, 0.25, 0.3759], ["H", "2e", 0.1835, 0.25, 0.6153], ["Cl", "2e", 0.7402, 0.25, 0.7612], ["F", "2e", 0.6471, 0.25, 0.1302]], "relaxed_in": "r²SCAN+rVV10", "starting_structure": "a calculated one from the Alexandria database"}, "values": {"r²SCAN_gap_without_the_coupling_eV": 3.69, "r²SCAN_gap_with_the_coupling_eV": 3.69, "valence_top_at": "near k = (0.5, 0.42, −0.33)", "conduction_bottom_at": "near k = (0.08, 0, −0.25)", "valence_spin_splitting_meV": 0, "valence_spin_splitting_coefficient_α_eV_Å": 0, "conduction_spin_splitting_meV": 0, "conduction_spin_splitting_coefficient_α_eV_Å": 0}, "ground_state": {"method": "r²SCAN+rVV10", "program": "dft", "energy_above_hull_meV_per_atom": 58, "magnetic_order": "none"}, "notes_on_the_results": {"notes": ["Without the coupling, neither edge is a threefold level that lies clear of the other bands, so no split-off energy is given."]}, "run_times": {"this_property": ["r²SCAN single point, 2 runs (12 atoms): 11 s (32 k-points) and 20 s (96 k-points) on 4 vCPUs (Intel Xeon).", "r²SCAN single point with band energies, 2 runs (12 atoms, 32 k-points): 15 s (bands at 79 k-points) and 15 s (bands at 75 k-points) on 16 vCPUs (Intel Xeon).", "r²SCAN single point with band energies, 2 runs (12 atoms, 32 k-points): 15 s (bands at 20 k-points) and 21 s (bands at 30 k-points) on 4 vCPUs (Intel Xeon).", "r²SCAN+SOC single point with band energies (12 atoms, 32 k-points, with a search for the band edges over many further k-points): 23 s on 16 vCPUs (Intel Xeon).", "Together these used 19 vCPU-minutes."]}}